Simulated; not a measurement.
{"formula": "Mg6Bi3Sb", "space_group": "Cmc2_1", "property": "electric field gradients and quadrupole couplings", "method": {"name": "r²SCAN+rVV10", "program": "dft", "known_error": "In our tests on 74 crystals, 83 quadrupole couplings of various elements lay typically 10% from the measured ones, and within 25% four times in five, though small ones can be far off."}, "notes": ["The gradients are for atoms at rest. Vzz is the tensor's principal value of largest size. A coupling is the size of eQVzz/h, for the isotope's tabulated quadrupole moment Q (Stone, IAEA, INDC(NDS)-0833, 2021, and for Bi arXiv:2503.19488). A site's number counts its element's sites in the structure's order. The gradients are calculated with harder PAW data than usual, which can change the gradients at elements other than Bi by about a tenth.", "Spin–orbit coupling is left out, which can move the gradients at and beside Bi and Sb. In our tests it moved some heavy elements' by next to nothing, and Bi's in Bi₂Se₃ by over half.", "The remaining notes are on the crystal's structure and ground state.", "The ground state's two gaps alone don't show whether spin–orbit coupling has inverted the bands.", "Without spin–orbit coupling, the gap in r²SCAN+rVV10 of a compound of Pb, Bi or Po can be far wider than the real one, as it is in PbTe and Bi₂Te₃.", "With spin–orbit coupling a gap in r²SCAN+rVV10 is usually too narrow, unless the bands are inverted, so it needn't be nearer the real one than the gap without."], "caution": "Some of these results are doubtful; see the notes after them.", "values": {"sites": {"Mg1": {"Vzz_1e21_V_per_m2": -2.08, "asymmetry": 0.08, "isotope": "25Mg", "quadrupole_coupling_size_MHz": 9.99, "highest_NQR_line_MHz": 2.99}, "Mg2": {"Vzz_1e21_V_per_m2": -1.51, "asymmetry": 0.06, "isotope": "25Mg", "quadrupole_coupling_size_MHz": 7.26, "highest_NQR_line_MHz": 2.18}, "Mg3": {"Vzz_1e21_V_per_m2": -0.68, "asymmetry": 0.78, "isotope": "25Mg", "quadrupole_coupling_size_MHz": 3.25, "highest_NQR_line_MHz": 0.892}, "Mg4": {"Vzz_1e21_V_per_m2": 1.75, "asymmetry": 0.47, "isotope": "25Mg", "quadrupole_coupling_size_MHz": 8.43, "highest_NQR_line_MHz": 2.43}, "Bi1": {"Vzz_1e21_V_per_m2": 3.38, "asymmetry": 0.84, "Vzz_axis": "at 89° to its shortest bond (to Mg)", "isotope": "209Bi", "quadrupole_coupling_size_MHz": 34.4, "highest_NQR_line_MHz": 5.4}, "Bi2": {"Vzz_1e21_V_per_m2": 8.17, "asymmetry": 0.24, "Vzz_axis": "at 76° to its shortest bond (to Mg)", "isotope": "209Bi", "quadrupole_coupling_size_MHz": 83.4, "highest_NQR_line_MHz": 13.8}, "Sb": {"Vzz_1e21_V_per_m2": -7.54, "asymmetry": 0.24, "isotope": "121Sb", "quadrupole_coupling_size_MHz": 99.0, "highest_NQR_line_MHz": 29.4}}}, "structure": {"cell": {"a": 11.742, "b": 13.992, "c": 7.144}, "sites": [["Mg", "4a", 0, 0.0237, 0], ["Mg", "4a", 0, 0.2081, 0.3248], ["Mg", "8b", 0.155, 0.4853, 0.4095], ["Mg", "8b", 0.1601, 0.2548, 0.8982], ["Bi", "4a", 0, 0.3911, 0.137], ["Bi", "8b", 0.2072, 0.1126, 0.1841], ["Sb", "4a", 0, 0.1534, 0.6925]], "relaxed_in": "r²SCAN+rVV10", "starting_structure": "a calculated one from the Alexandria database"}, "ground_state": {"method": "r²SCAN+rVV10", "program": "dft", "energy_above_hull_meV_per_atom": 51, "magnetic_order": "none"}, "notes_on_the_results": {"notes": ["By Löwdin's projections, Bi1's p orbital along the axis of Vzz holds 1.66 electrons, and the two across it 1.66 each on average; Bi2's p orbital along the axis of Vzz holds 1.64 electrons, and the two across it 1.65 each on average. These counts move charge from anions to cations, so they compare only between sites with like neighbours, and to about 0.03 electron. In our tests an imbalance of under 0.2 electron followed the gradient poorly.", "Where the asymmetry is near 1, Vzz's sign and axis say little."]}, "run_times": {"this_property": ["r²SCAN+rVV10 single point with electric field gradients (20 atoms, 64 k-points, 800 eV cutoff): 64 s on 16 vCPUs (AMD EPYC).", "r²SCAN+rVV10 single point (20 atoms, 64 k-points): 26 s on 16 vCPUs (AMD EPYC).", "Together these used 24 vCPU-minutes."]}}